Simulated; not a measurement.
{"material": "amorphous SiO₂/largely crystalline HfO₂ with an oxide layer of 75% W and 25% Rb", "family": "dipole layers between amorphous silica and largely crystalline hafnia", "design": {"dopant": "W", "codopant": "Rb", "share": 25}, "added_cations_1e14_per_cm2": {"Rb": 1.81, "W": 5.44}, "method": "Learned potentials made this structure. NEP89 quenched the two films, and PET-MAD relaxed them, and then, with every mass set to 25 u, melted the middle of the stack at 5000 K, held it at 3200 K for 4.5 ps, cooled it to 1400 K in 9 ps and then to 100 K, and relaxed it. r²SCAN at 500 eV (PAW, Γ point, dipole correction) then relaxed it for up to 12 steps, towards 0.12 eV/Å. Atoms tagged 0 stayed where the potentials put them, and those tagged 2 moved as one body. The undoped stacks' and crystalline oxides' values were calculated beforehand in the DFT code, with the same PAW files. A threshold shift is the vacuum step of a blank, which is the same stack with a layer of HfO₂, less this stack's.", "check_against_measurements": "This method missed its check: for six elements, differences between mean shifts were 0.32 V off, where 0.25 was allowed and predicting no change gives 0.44. That supports a large change's direction, and not its size. The other quantities are unchecked. No measured shift was compared for Rb. No measured shift was compared for W.", "limits": "There is no silicon channel, gate metal or fixed charge, and the layer was put at the interface by hand. The potentials have no explicit long-range electrostatics. PET-MAD's energies favour large dipoles more than r²SCAN's do, so it probably exaggerates differences between layers. The slab's free faces can set its gap. The melt's height is fixed by an assumed volume for each oxide, which the added thickness mostly repeats.", "note": "This is one small glass. Its step scatters from glass to glass by 0.6 to 1.2 V, depending on the layer, so only the mean of many is a prediction. A state's shares are as the DFT code divides it among the atoms, and another division would give other shares.", "zero_of_the_shifts": "The blank only adds HfO₂ to HfO₂, which should shift nothing, yet its vacuum step lies 0.26 ± 0.05 V from that of the stack with no layer, for an unknown cause. So the zero of these shifts is unsure by about that much, and those from the blank were mostly more negative than the measured ones.", "threshold_shift_of_all_cells_V": {"mean": -0.943, "standard_error": 0.091, "cells": 125, "mean_from_the_stack_with_no_layer": -0.665}, "r2SCAN": {"vacuum_step_hafnia_less_silica_eV": -1.134, "slab_gap_eV": 3.157, "highest_filled_state_shares": {"O": 0.94, "Si": 0.0, "Hf": 0.05, "W": 0.0, "Rb": 0.0}, "lowest_empty_state_shares": {"O": 0.38, "Si": 0.0, "Hf": 0.04, "W": 0.58, "Rb": 0.0}, "threshold_shift_V": -0.869, "largest_force_left_eV_per_angstrom": 0.112, "dopants": {"Rb": {"effective_coordination_number": 8.53, "oxygen_bond_angstrom": 3.046, "share_of_its_oxygens_on_Si": 0.59, "share_of_its_oxygens_on_Hf": 0.12}, "W": {"effective_coordination_number": 4.34, "oxygen_bond_angstrom": 1.824, "share_of_its_oxygens_on_Si": 0.22, "share_of_its_oxygens_on_Hf": 0.56}}, "Si_O_Si_bridges": 44, "oxygens_on_one_Si": 8, "O_O_bonds": 0}, "structure_from_the_learned_potentials": {"cell_angstrom": [10.5, 10.5, 31.0], "elements": "O O Si O Si Si Si O O O O Si O O O O O O O Si O Si O Si O Si Si O O Si O Si O O O O O Si O O Si O Si Si O O Si O O O O Si Si O O O Si O Si O O O O O O O O Si O Si Si O Hf O O Hf O Hf O O Hf O Hf O O O O O Hf Hf O O Hf O O O O Hf O O Hf O O O O O O O Hf Hf O O O O Hf O Hf O Hf Hf O O Hf Hf Hf O O Hf O O Hf O Hf O O O O Hf O Hf O O O O O W O O O Rb O O W O O O O O W Rb O O O O O O W O W O W", "tags": "011100011011011010010101011011011011110001000101111110110001100010011101221111111222212112211211212112111122122121222221122211212222211122112121111111111111111111111111111", "positions_angstrom": [[1.367, 3.552, 9.285], [1.516, 5.035, 11.452], [6.895, 4.823, 9.802], [4.887, 4.376, 12.895], [2.68, 0.043, 7.49], [1.785, 3.06, 7.789], [7.221, 2.867, 6.174], [5.361, 9.656, 12.918], [8.975, 9.395, 11.159], [1.906, 1.447, 7.722], [6.896, 0.546, 11.386], [4.327, 8.475, 12.511], [5.672, 4.278, 8.877], [0.125, 8.145, 17.408], [4.88, 6.993, 12.782], [3.459, 10.0, 8.836], [1.92, 0.51, 13.459], [0.466, 3.497, 6.864], [2.461, 7.602, 8.816], [1.443, 2.038, 13.234], [6.526, 1.433, 5.773], [1.647, 9.428, 13.614], [8.234, 2.994, 7.526], [8.093, 0.056, 10.44], [9.153, 5.465, 6.796], [5.808, 5.685, 12.583], [8.742, 2.87, 11.068], [6.089, 9.77, 7.007], [8.997, 1.433, 10.263], [6.084, 0.609, 12.749], [8.081, 5.749, 9.114], [10.39, 8.631, 11.024], [2.799, 2.937, 13.539], [5.876, 3.805, 6.387], [0.186, 2.411, 14.135], [0.747, 8.931, 12.366], [6.34, 5.711, 11.056], [1.842, 3.565, 10.816], [10.291, 7.312, 8.109], [7.688, 7.738, 7.584], [4.943, 3.433, 7.697], [10.142, 5.534, 13.254], [8.811, 6.591, 7.917], [9.366, 3.856, 6.644], [3.839, 0.305, 6.342], [3.828, 8.53, 10.972], [5.399, 0.698, 6.739], [3.44, 3.29, 10.994], [8.578, 2.54, 12.635], [6.896, 5.694, 13.767], [3.067, 8.65, 13.501], [9.904, 5.972, 14.794], [10.46, 5.493, 11.671], [5.242, 8.067, 8.797], [7.373, 3.429, 10.446], [8.891, 1.761, 18.374], [3.756, 8.474, 9.368], [8.5, 3.417, 5.254], [6.584, 8.789, 8.174], [4.906, 1.714, 12.601], [0.82, 6.58, 15.339], [1.533, 9.385, 7.193], [3.312, 3.668, 7.487], [7.314, 9.8, 9.223], [6.992, 1.006, 14.025], [0.505, 9.265, 9.586], [5.182, 1.82, 7.929], [1.162, 7.911, 16.237], [9.68, 4.233, 10.969], [4.063, 3.065, 12.482], [1.046, 8.33, 8.372], [1.117, 2.359, 11.66], [8.348, 9.662, 24.211], [4.85, 0.597, 25.739], [8.47, 6.946, 22.281], [1.616, 0.031, 20.296], [1.348, 9.14, 21.919], [4.419, 5.432, 20.539], [8.21, 9.71, 22.15], [0.881, 3.108, 17.06], [10.038, 2.871, 21.567], [10.095, 5.53, 23.93], [1.343, 4.411, 24.215], [3.098, 0.274, 23.927], [3.096, 5.521, 23.921], [9.974, 10.18, 20.069], [10.098, 0.279, 23.919], [5.508, 3.677, 19.527], [0.831, 5.404, 20.138], [6.597, 6.997, 25.312], [1.345, 0.596, 25.74], [1.908, 5.039, 18.505], [6.673, 7.375, 21.643], [1.343, 3.038, 25.69], [4.728, 6.744, 22.228], [7.543, 4.22, 18.053], [4.842, 3.039, 25.693], [9.47, 3.734, 17.511], [3.095, 2.995, 23.733], [1.195, 1.617, 21.59], [6.576, 0.296, 21.536], [8.344, 5.85, 25.746], [5.18, 9.371, 22.052], [0.89, 4.401, 21.964], [4.427, 5.939, 18.375], [8.043, 1.851, 21.156], [10.096, 8.253, 23.733], [6.596, 8.251, 23.729], [6.67, 3.504, 21.456], [10.097, 7.0, 25.318], [4.846, 5.848, 25.735], [6.503, 5.532, 20.833], [10.098, 3.003, 23.732], [2.963, 3.529, 20.184], [3.097, 6.994, 25.308], [3.096, 8.247, 23.724], [10.098, 1.746, 25.313], [6.598, 0.278, 23.922], [6.597, 1.744, 25.317], [3.318, 2.293, 21.719], [6.742, 0.12, 19.553], [8.348, 0.596, 25.739], [1.346, 9.661, 24.211], [3.097, 1.744, 25.318], [9.679, 8.328, 21.603], [5.884, 5.172, 16.211], [8.346, 8.291, 25.685], [3.405, 8.179, 21.558], [4.846, 8.289, 25.683], [8.348, 3.038, 25.687], [4.846, 4.406, 24.214], [6.597, 5.526, 23.923], [8.347, 4.413, 24.217], [5.367, 1.82, 21.704], [8.525, 9.581, 17.704], [8.455, 4.149, 22.117], [1.349, 8.29, 25.684], [4.848, 9.66, 24.211], [4.695, 4.094, 22.097], [9.112, 7.416, 18.48], [1.349, 5.849, 25.741], [9.479, 0.052, 14.332], [6.592, 2.999, 23.736], [4.872, 7.661, 20.064], [0.02, 7.247, 20.165], [8.498, 0.188, 19.032], [2.591, 6.398, 20.818], [2.64, 7.656, 16.925], [10.224, 6.982, 11.01], [3.206, 5.239, 15.205], [1.22, 9.12, 15.147], [9.376, 4.839, 15.796], [5.824, 3.935, 17.685], [6.005, 2.401, 16.954], [3.364, 0.416, 21.042], [8.034, 8.166, 20.072], [5.034, 8.751, 17.618], [7.609, 6.908, 17.224], [8.868, 1.645, 14.3], [4.763, 0.212, 15.789], [1.962, 1.412, 18.82], [0.006, 3.452, 19.675], [3.686, 3.326, 17.404], [2.715, 8.81, 19.472], [9.771, 5.526, 18.498], [8.752, 7.136, 14.842], [2.181, 3.196, 18.326], [6.022, 7.917, 15.227], [3.897, 7.75, 18.382], [8.69, 2.334, 15.916], [7.049, 6.595, 15.508]]}, "structure_after_r2SCAN": {"cell_angstrom": [10.5, 10.5, 31.0], "elements": "O O Si O Si Si Si O O O O Si O O O O O O O Si O Si O Si O Si Si O O Si O Si O O O O O Si O O Si O Si Si O O Si O O O O Si Si O O O Si O Si O O O O O O O O Si O Si Si O Hf O O Hf O Hf O O Hf O Hf O O O O O Hf Hf O O Hf O O O O Hf O O Hf O O O O O O O Hf Hf O O O O Hf O Hf O Hf Hf O O Hf Hf Hf O O Hf O O Hf O Hf O O O O Hf O Hf O O O O O W O O O Rb O O W O O O O O W Rb O O O O O O W O W O W", "tags": "011100011011011010010101011011011011110001000101111110110001100010011101221111111222212112211211212112111122122121222221122211212222211122112121111111111111111111111111111", "positions_angstrom": [[1.367, 3.552, 9.285], [1.498, 5.04, 11.451], [6.895, 4.822, 9.79], [4.879, 4.343, 12.856], [2.68, 0.043, 7.49], [1.785, 3.06, 7.789], [7.221, 2.867, 6.174], [5.354, 9.618, 12.943], [8.952, 9.379, 11.147], [1.906, 1.447, 7.722], [6.876, 0.523, 11.398], [4.319, 8.447, 12.51], [5.672, 4.278, 8.877], [-0.009, 8.264, 17.287], [4.855, 6.952, 12.743], [3.459, 10.0, 8.836], [1.931, 0.51, 13.387], [0.466, 3.497, 6.864], [2.461, 7.602, 8.816], [1.418, 2.038, 13.215], [6.526, 1.433, 5.773], [1.627, 9.432, 13.532], [8.234, 2.994, 7.526], [8.074, 0.052, 10.446], [9.153, 5.465, 6.796], [5.8, 5.652, 12.54], [8.735, 2.866, 11.045], [6.089, 9.77, 7.007], [8.977, 1.423, 10.247], [6.045, 0.584, 12.752], [8.081, 5.749, 9.114], [10.362, 8.618, 10.989], [2.773, 2.939, 13.536], [5.876, 3.805, 6.387], [0.157, 2.37, 14.117], [0.75, 8.926, 12.29], [6.317, 5.719, 11.016], [1.824, 3.568, 10.817], [10.291, 7.312, 8.109], [7.688, 7.738, 7.584], [4.943, 3.433, 7.697], [10.088, 5.566, 13.21], [8.811, 6.591, 7.917], [9.366, 3.856, 6.644], [3.839, 0.305, 6.342], [3.832, 8.538, 10.969], [5.399, 0.698, 6.739], [3.416, 3.271, 10.982], [8.569, 2.536, 12.605], [6.925, 5.608, 13.677], [3.037, 8.625, 13.478], [9.802, 6.004, 14.742], [10.436, 5.496, 11.643], [5.242, 8.067, 8.797], [7.364, 3.427, 10.434], [8.923, 1.695, 18.281], [3.756, 8.474, 9.368], [8.5, 3.417, 5.254], [6.584, 8.789, 8.174], [4.842, 1.664, 12.576], [0.713, 6.599, 15.316], [1.533, 9.385, 7.193], [3.312, 3.668, 7.487], [7.314, 9.8, 9.223], [6.931, 1.048, 14.017], [0.505, 9.265, 9.586], [5.182, 1.82, 7.929], [1.031, 7.988, 16.132], [9.672, 4.228, 10.938], [4.034, 3.041, 12.47], [1.046, 8.33, 8.372], [1.087, 2.366, 11.645], [8.206, 9.986, 23.984], [4.708, 0.921, 25.512], [8.294, 7.268, 22.07], [1.467, 0.31, 20.087], [1.209, 9.397, 21.707], [4.325, 5.76, 20.278], [8.081, 10.0, 21.916], [0.878, 3.246, 16.844], [9.86, 3.138, 21.37], [9.953, 5.853, 23.703], [1.201, 4.734, 23.988], [2.956, 0.598, 23.7], [2.954, 5.845, 23.694], [9.913, 10.203, 19.823], [9.956, 0.603, 23.692], [5.331, 3.898, 19.37], [0.8, 5.58, 19.891], [6.455, 7.321, 25.085], [1.203, 0.92, 25.513], [1.882, 5.204, 18.208], [6.517, 7.717, 21.432], [1.201, 3.362, 25.463], [4.586, 7.063, 21.993], [7.555, 4.038, 18.115], [4.7, 3.363, 25.467], [9.454, 3.731, 17.437], [2.953, 3.319, 23.506], [1.013, 1.879, 21.374], [6.454, 0.64, 21.342], [8.202, 6.173, 25.519], [5.054, 9.694, 21.845], [0.769, 4.661, 21.737], [4.328, 6.326, 18.158], [7.871, 2.187, 21.04], [9.954, 8.576, 23.506], [6.454, 8.574, 23.502], [6.527, 3.83, 21.285], [9.955, 7.323, 25.091], [4.705, 6.172, 25.508], [6.374, 5.857, 20.594], [9.956, 3.327, 23.505], [2.794, 3.787, 19.954], [2.955, 7.318, 25.081], [2.955, 8.571, 23.498], [9.956, 2.07, 25.086], [6.456, 0.602, 23.695], [6.456, 2.068, 25.09], [3.162, 2.572, 21.52], [6.644, 0.319, 19.394], [8.206, 0.92, 25.512], [1.204, 9.985, 23.984], [2.955, 2.068, 25.091], [9.579, 8.588, 21.391], [5.983, 4.856, 16.09], [8.204, 8.615, 25.458], [3.281, 8.517, 21.336], [4.704, 8.613, 25.456], [8.207, 3.362, 25.46], [4.704, 4.73, 23.988], [6.456, 5.849, 23.696], [8.205, 4.737, 23.99], [5.195, 2.132, 21.502], [8.315, 9.601, 17.401], [8.326, 4.488, 21.898], [1.207, 8.613, 25.457], [4.706, 9.984, 23.984], [4.538, 4.426, 21.863], [9.009, 7.473, 18.319], [1.207, 6.172, 25.514], [9.401, 0.034, 14.265], [6.45, 3.323, 23.509], [4.786, 8.042, 19.855], [-0.179, 7.315, 20.038], [8.365, 0.109, 18.804], [2.495, 6.702, 20.509], [2.519, 7.867, 16.783], [10.202, 6.972, 10.958], [3.319, 5.563, 15.138], [1.084, 9.163, 15.018], [9.161, 4.875, 15.69], [5.872, 3.728, 17.597], [6.016, 2.09, 17.125], [3.191, 0.667, 20.919], [7.956, 8.489, 19.81], [4.895, 9.111, 17.348], [7.472, 6.801, 17.203], [8.815, 1.633, 14.268], [4.238, 0.596, 15.635], [1.99, 1.634, 18.609], [-0.111, 3.623, 19.472], [3.758, 3.451, 17.158], [2.589, 9.143, 19.265], [9.764, 5.63, 18.252], [8.647, 7.174, 14.802], [2.214, 3.393, 18.063], [5.79, 7.559, 15.22], [3.81, 8.096, 18.183], [8.662, 2.327, 15.885], [7.022, 6.419, 15.473]]}, "run_times": ["melt and quench of 2 cells with the learned potential PET-MAD, 64 runs (171 atoms): 2,789 to 5,677 s each on 4 vCPUs (AMD EPYC, Intel Xeon).", "r²SCAN relaxation, 128 runs (171 atoms): 146 to 1,477 s each on 16 vCPUs (AMD EPYC, Intel Xeon).", "HSE06 single point, 4 runs (171 atoms): 483 to 1,180 s each on 16 vCPUs (AMD EPYC, Intel Xeon)."]}